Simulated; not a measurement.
{"formula": "NaGaH4", "space_group": "Cmcm", "property": "spin–orbit splittings at the band edges", "method": {"name": "r²SCAN with spin–orbit coupling", "program": "dft", "known_error": "In our tests on 11 semiconductors with no atom heavier than tellurium, r²SCAN's split-off energies were typically 5% under the measured ones (in Carrier and Wei, arXiv:cond-mat/0403409), while its gaps are usually too narrow, and its spin splittings have had only one test against measurement (Sakano et al., arXiv:1205.3005)."}, "notes": ["The bands, and so the gap, were made self-consistent with spin–orbit coupling, with no atom moved.", "The crystal has an inversion, which with time reversal keeps every level twofold, so no band's spins are split.", "Coordinates of k are in the reciprocal axes of the conventional cell.", "The remaining notes are on the crystal's structure and ground state.", "The gap in r²SCAN is typically 20 to 30% too narrow, by our tests."], "structure": {"cell": {"a": 6.988, "b": 6.335, "c": 7.046}, "sites": [["Na", "4c", 0, 0.1545, 0.25], ["Ga", "4c", 0, 0.6572, 0.25], ["H", "8f", 0, 0.1924, 0.5709], ["H", "8g", 0.183, 0.51, 0.25]], "relaxed_in": "r²SCAN", "starting_structure": "a measured one from the Crystallography Open Database"}, "values": {"r²SCAN_gap_without_the_coupling_eV": 5.33, "r²SCAN_gap_with_the_coupling_eV": 5.33, "valence_top_at": "Γ", "conduction_bottom_at": "zone-boundary point k = (1, 0, 0)", "valence_spin_splitting_meV": 0, "valence_spin_splitting_coefficient_α_eV_Å": 0, "conduction_spin_splitting_meV": 0, "conduction_spin_splitting_coefficient_α_eV_Å": 0}, "ground_state": {"method": "r²SCAN", "program": "dft", "energy_above_hull_meV_per_atom": 0, "magnetic_order": "none"}, "notes_on_the_results": {"notes": ["Without the coupling, neither edge is a threefold level that lies clear of the other bands, so no split-off energy is given."]}, "run_times": {"this_property": ["r²SCAN+SOC single point with band energies (12 atoms, 72 k-points, with a search for the band edges over many further k-points): 8 s on 16 vCPUs (AMD EPYC)."]}}